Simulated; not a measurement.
{"formula": "TaMo2O8", "space_group": "Cm", "property": "vacancy", "of": {"defect": "Mo vacancy", "charge": 0}, "method": {"name": "r²SCAN+U (U = 2.7 eV on Mo) supercell, relaxed in a fixed cell", "program": "dft", "known_error": ""}, "notes": ["Only the neutral defect was calculated, though in a crystal with a gap a charged one may cost less.", "An element's sites are numbered in the order in which the structure lists them.", "The values leave out spin–orbit coupling.", "The remaining notes are on the crystal's structure and ground state.", "The gap in r²SCAN+U may be too narrow, but a U on Mo or W can also open a gap in a crystal that is really a metal.", "r²SCAN+U can choose the wrong magnetic order, or give one to a crystal that really has none.", "A U can give moments to a compound with one d electron that really has none, as it does the metal SrVO₃, and VO₂, whose ions really pair."], "caution": "Some of these results are doubtful; see the notes after them.", "values": {"formation_energy_with_its_atom_put_in_its_element_eV": null, "element_as": null, "change_of_net_moment_muB": null}, "structure": {"cell": {"a": 9.423, "b": 5.896, "c": 6.397, "beta": 96.24}, "sites": [["Ta", "2a", 0, 0, 0], ["Mo", "2a", 0.3617, 0, 0.3067], ["Mo", "2a", 0.6281, 0, 0.7107], ["O", "2a", 0.175, 0, 0.2404], ["O", "2a", 0.4055, 0, 0.5822], ["O", "2a", 0.6746, 0, 0.463], ["O", "2a", 0.8196, 0, 0.8572], ["O", "4b", 0.0837, 0.2287, 0.8494], ["O", "4b", 0.4309, 0.2476, 0.1986]], "relaxed_in": "r²SCAN+U (U = 2.7 eV on Mo)", "starting_structure": "a calculated one from the Alexandria database"}, "ground_state": {"method": "r²SCAN+U", "program": "dft", "energy_above_hull_meV_per_atom": 44, "magnetic_order": "antiferromagnetic"}, "notes_on_the_results": {"notes": ["Those differ slightly, which adds to the error of any difference between the runs, and can by itself fail a check.", "Its energy isn't settled. Of the 50 atoms over 5.3 Å away, it moves 4 by more than the 0.5 Å that is allowed. The largest such move is O's 0.75 Å, so the supercell may be too small for it, or the crystal unstable. With the atom put back, the supercell doesn't return to the crystal's state, but stays 0.62 eV above it. In a supercell of 88 atoms that repeats every 11.8 Å, the calculation gave 5.45 eV for the vacancy on Mo1, against Mo's fitted energy. Relaxed again without the vacancy, the supercell stays 0.62 eV above the undistorted crystal, so the vacancy is set against the undistorted one, with only 0.05 eV taken off for that. The cell's net moment changed by 2.00 μB. A lone vacancy's energy in this crystal may be very different, so nothing here counts as a value. A learned potential (PET-OMat) gave DFT its first guess. Five further starting structures for DFT, on one of the sites, had a new bond or two between the vacancy's anions, or one anion moved into the empty site. Those gave no clearly lower form."]}, "run_times": {"this_property": ["The learned potential PET-OMat, relaxations of a supercell with a vacancy (87 atoms, 2 defect positions): 5.2 min on 16 vCPUs (Intel Xeon).", "r²SCAN+U relaxation in a fixed cell, 27 runs (6 k-points, spin-polarised): from 2.2 min (87 atoms, 11 steps) to 30 min (87 atoms, 51 steps) on 16 vCPUs, summing to 3.3 h.", "r²SCAN+U single point (22 atoms, 24 k-points, spin-polarised): 15 s on 4 vCPUs (Intel Xeon).", "r²SCAN+U single point, 6 runs (spin-polarised): from 21 s (22 atoms, 64 k-points) to 2.7 min (88 atoms, 16 k-points) on 16 vCPUs, summing to 8.3 min.", "r²SCAN+U relaxation in a fixed cell (87 atoms, 6 k-points, spin-polarised, 32 steps): 70 min on 16 vCPUs (Intel Xeon).", "Together these used 75 vCPU-hours.", "Its runs, timed or not, include those on the perfect crystal, but not any shared ones behind its element's energy."]}}